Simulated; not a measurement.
{"material": "amorphous Ge₅₄Ti₄₀Hf₆ oxide", "family": "optical oxide films and glasses", "design": {"base": "Ge", "second": "Ti", "second_percent": 40, "third": "Hf", "third_percent": 6, "fourth": null, "fourth_percent": 0}, "nominal_atomic_percent": {"Ge": 18.0, "Hf": 2.0, "O": 66.67, "Ti": 13.33}, "method": "One cell of this glass, which learned potentials quenched from the melt and DFT then relaxed. One cell's values scatter about the glass's. Springs kept the hot anions from pairing. So fast a quench leaves more disorder than a real glass has, and the composition may really crystallise or unmix. VASP then calculated the cells in r²SCAN+rVV10 at one k-point, without spin. A cell counts as relaxed if no force is over 0.15 eV/Å. A learned potential proposes how the ions follow a strain or a field, and directions in which it slides are pinned. That can leave one cell's modulus a fifth too high. The moduli are Voigt's averages, an upper bound. Neighbours are counted within 1.32 times the cation's usual distance to its three nearest anions, and their means are over the cations. The mean bond length averages each kind of bond's median. The formation energy is from the elements' crystals and molecules, whose runs had their own cutoff and k-meshes, with no correction. The electrons' responses are plain r²SCAN's. The spectrum is of independent electrons on a finer mesh, with the empty bands raised by HSE06's shift. Tauc's line is fitted where α is 30,000 to 200,000 per cm, and no gap is given where it ends well below the cells' lowest transitions. The index is at 633 nm, from ε∞ in a finite field, with that spectrum's dispersion.", "check_against_measurements": {"summary": "Against measurements on dense films and bulk glasses of oxides and oxynitrides, this method's mean error, and its root-mean-square error in a change, were: density 1% low and 5% (45 cases); Young's modulus 18% low and 21% (29 cases); index 1% high and 3% (34 cases); dielectric constant κ 3% low and 37% (76 cases); Tauc gap 13% low and 23% (31 cases, and 1 with no value). Over amorphous materials of all sorts, they were 1% high and 2% for 50 bond lengths, and 1% high and 13% for 53 coordination numbers. No formation energy or thermal conductivity was compared.", "properties": {"density": {"bar": "met", "least_change_taken_as_resolved": "12%"}, "Young's modulus": {"bar": "missed, with an error in a change of 21% (23% among films), against a bar of 11% and 64% for predicting no change", "least_change_taken_as_resolved": "26%"}, "refractive index": {"bar": "missed, with an error in a change of 4.1% among films, against a bar of 3.5% and 19% for predicting no change", "least_change_taken_as_resolved": "7%"}, "dielectric constant κ": {"bar": "missed, with an error in a change of 37% (45% among films), against a bar of 15% and 90% for predicting no change", "least_change_taken_as_resolved": "57%"}, "Tauc gap": {"bar": "missed, with an error in a change of 23%, against a bar of 9% and 39% for predicting no change", "least_change_taken_as_resolved": "26%"}, "mean bond length": {"bar": "missed, with an error in a change of 2.7% among films, against a bar of 2% and 22% for predicting no change", "least_change_taken_as_resolved": "4%"}, "mean coordination number": {"bar": "missed, with an error in a change of 13% (15% among films), against a bar of 10% and 69% for predicting no change", "least_change_taken_as_resolved": "17%"}}}, "atoms_in_the_cell": {"Ge": 18, "Hf": 2, "O": 66, "Ti": 13}, "density_g_per_cm3": 3.918, "youngs_modulus_gpa": 54.598, "mean_coordination": 4.515, "mean_bond_length_angstrom": 1.835, "formation_energy_ev_per_atom": -2.414, "static_dielectric_constant": 8.995, "refractive_index": 1.858, "tauc_gap_ev": 4.738, "bulk_modulus_gpa": 40.292, "shear_modulus_gpa": 21.425, "electronic_dielectric_constant": 3.33, "hse06_gap_between_levels_at_gamma_ev": 4.392, "failures": [], "structure_from_the_learned_potential": {"cubic_cell_side_angstrom": 11.357, "positions_angstrom": {"Ge": [[2.609, 7.052, 4.897], [2.034, 11.101, 8.898], [7.24, 1.56, 1.724], [8.501, 7.525, 4.769], [6.255, 5.307, 4.944], [8.451, 6.363, 1.903], [0.308, 11.086, 0.214], [5.921, 10.654, 6.119], [9.848, 6.169, 9.152], [4.278, 2.377, 1.594], [10.586, 2.023, 5.387], [0.728, 8.461, 9.809], [4.69, 0.976, 8.257], [9.383, 2.086, 11.017], [5.304, 8.404, 8.255], [11.316, 8.363, 5.355], [3.881, 5.088, 6.863], [8.454, 3.565, 3.72]], "Hf": [[5.285, 7.117, 1.881], [10.741, 11.166, 3.515]], "O": [[1.358, 9.521, 8.594], [0.111, 1.65, 3.93], [3.023, 8.412, 3.926], [10.394, 0.884, 0.418], [7.437, 11.218, 6.741], [3.955, 0.817, 2.288], [8.049, 7.686, 3.014], [9.435, 3.309, 5.13], [9.857, 6.572, 0.922], [10.018, 5.153, 7.746], [5.999, 9.617, 9.284], [1.224, 3.417, 8.899], [5.869, 9.001, 2.235], [3.757, 11.035, 9.003], [8.061, 9.174, 5.102], [9.967, 0.356, 5.51], [5.005, 7.04, 11.031], [5.54, 6.207, 3.633], [1.293, 7.483, 5.986], [1.753, 0.8, 7.544], [3.215, 4.941, 10.952], [2.698, 3.884, 6.368], [9.794, 11.003, 8.473], [9.592, 3.555, 0.562], [5.474, 4.598, 6.34], [6.202, 1.071, 9.091], [3.456, 6.508, 1.737], [6.839, 3.81, 4.249], [10.198, 7.168, 4.708], [5.251, 11.047, 0.076], [6.717, 11.335, 2.158], [0.034, 2.709, 6.82], [1.716, 7.26, 10.492], [1.491, 0.352, 10.47], [6.965, 6.232, 0.983], [1.027, 7.748, 2.005], [6.007, 10.593, 4.391], [8.392, 9.006, 8.067], [5.351, 9.068, 6.646], [3.675, 5.255, 8.601], [4.05, 2.404, 11.214], [10.939, 5.081, 10.072], [8.559, 2.092, 2.763], [9.012, 10.491, 2.965], [11.077, 9.564, 10.824], [3.782, 2.498, 8.44], [3.831, 6.633, 6.065], [4.785, 0.581, 6.561], [5.875, 4.465, 10.104], [10.504, 9.258, 6.535], [0.841, 4.675, 1.438], [9.733, 2.511, 9.362], [3.702, 7.958, 8.798], [5.995, 2.755, 1.796], [0.466, 9.584, 4.143], [10.558, 7.796, 9.144], [0.683, 10.748, 1.882], [3.281, 9.564, 1.451], [7.764, 1.488, 0.01], [8.191, 10.2, 10.677], [6.159, 6.9, 8.575], [8.349, 6.256, 9.949], [9.011, 5.0, 2.868], [7.622, 6.255, 5.554], [2.141, 5.625, 3.996], [3.409, 3.637, 2.392]], "Ti": [[7.295, 9.865, 3.306], [3.411, 6.641, 10.042], [4.158, 3.772, 10.026], [10.715, 4.978, 0.58], [9.059, 10.374, 6.87], [1.83, 9.051, 2.583], [9.322, 9.569, 9.447], [10.822, 3.623, 8.444], [2.43, 5.156, 2.275], [6.515, 6.137, 10.191], [6.57, 10.999, 10.222], [4.72, 10.596, 1.704], [2.016, 2.629, 7.505]]}}, "structure_relaxed_by_dft": {"cubic_cell_side_angstrom": 11.231, "positions_angstrom": {"Ge": [[2.563, 6.974, 5.045], [1.975, 10.871, 8.673], [7.106, 1.641, 1.737], [8.58, 7.488, 4.755], [6.213, 5.482, 4.796], [8.377, 6.515, 1.712], [0.343, 10.953, 0.155], [5.704, 10.426, 5.809], [9.651, 6.002, 9.07], [4.047, 2.225, 1.691], [10.493, 2.134, 5.192], [0.576, 8.294, 9.667], [4.631, 0.807, 8.069], [9.288, 2.026, 10.933], [5.168, 8.263, 8.287], [0.066, 8.45, 5.432], [3.971, 4.909, 6.779], [8.48, 3.759, 3.5]], "Hf": [[5.037, 7.288, 1.793], [10.759, 11.149, 3.33]], "O": [[1.208, 9.327, 8.425], [0.216, 1.773, 3.772], [2.963, 8.348, 4.091], [10.353, 0.9, 0.55], [7.222, 11.205, 6.212], [3.808, 0.658, 2.467], [8.218, 7.696, 2.998], [9.411, 3.491, 4.948], [9.743, 6.708, 0.656], [9.905, 5.037, 7.632], [5.78, 9.273, 9.578], [1.295, 3.333, 8.752], [6.341, 8.977, 1.9], [3.7, 10.738, 8.838], [8.099, 9.161, 4.994], [9.829, 0.476, 5.256], [4.747, 6.874, 10.934], [5.519, 6.574, 3.631], [1.346, 7.563, 6.181], [1.737, 0.688, 7.306], [2.974, 4.78, 10.812], [2.82, 3.701, 6.204], [9.536, 11.06, 8.274], [9.419, 3.547, 0.507], [5.552, 4.525, 6.128], [6.143, 0.792, 8.917], [3.439, 6.152, 1.882], [6.84, 4.16, 3.821], [10.273, 7.154, 4.794], [5.362, 11.107, 0.451], [6.703, 0.201, 2.615], [0.053, 2.692, 6.687], [1.542, 7.104, 10.398], [1.445, 0.354, 10.21], [6.81, 6.337, 0.957], [1.148, 7.683, 2.067], [5.618, 9.957, 4.124], [8.101, 9.091, 7.843], [5.334, 8.95, 6.699], [3.637, 5.05, 8.498], [3.736, 2.223, 11.198], [10.823, 4.986, 9.971], [8.498, 2.228, 2.647], [9.087, 10.386, 2.705], [10.882, 9.472, 10.669], [3.745, 2.321, 8.346], [3.871, 6.509, 6.086], [4.589, 0.475, 6.345], [5.658, 4.267, 10.152], [10.368, 9.352, 6.521], [0.735, 4.642, 1.518], [9.698, 2.392, 9.274], [3.527, 7.789, 8.681], [5.751, 2.711, 1.771], [0.541, 9.597, 4.128], [10.251, 7.682, 9.0], [0.909, 10.615, 1.782], [3.772, 9.033, 1.734], [7.655, 1.434, 0.044], [8.129, 10.114, 10.543], [5.993, 6.716, 8.552], [8.14, 5.858, 9.839], [9.141, 5.111, 2.545], [7.63, 6.275, 5.528], [1.968, 5.572, 4.185], [3.14, 3.394, 2.585]], "Ti": [[7.447, 9.717, 3.181], [3.228, 6.443, 9.901], [3.95, 3.572, 9.979], [10.515, 4.985, 0.634], [8.835, 10.433, 6.633], [1.966, 8.972, 2.639], [9.145, 9.569, 9.18], [10.747, 3.552, 8.367], [2.283, 4.99, 2.488], [6.328, 5.935, 10.17], [6.433, 10.779, 10.259], [4.922, 10.484, 2.1], [2.006, 2.52, 7.317]]}}, "run_times": ["melt and quench on the learned potential PET-MAD-S 1.6 (with VASP's single points, to correct its pressure), 6 runs (99 to 102 atoms): 8,041 to 10,287 s each on 4 vCPUs (AMD EPYC).", "r²SCAN+rVV10 relaxation in VASP, 6 runs (99 to 102 atoms): 763 to 4,233 s each on 16 vCPUs (AMD EPYC).", "r²SCAN response to a field in VASP, 4 runs (99 to 102 atoms): 1,202 to 3,939 s each on 16 vCPUs (AMD EPYC, Intel Xeon).", "r²SCAN response to a field in VASP (again, by damped steps, as the Born charges had missed their sum rule), 2 runs (99 to 102 atoms): 2,443 to 3,836 s each on 16 vCPUs (AMD EPYC, Intel Xeon).", "r²SCAN+rVV10 force constants in VASP, 4 runs (99 to 102 atoms): 997 to 1,540 s each on 16 vCPUs (AMD EPYC, Intel Xeon).", "r²SCAN+rVV10 elastic constants in VASP, 6 runs (99 to 102 atoms): 2,394 to 4,674 s each on 16 vCPUs (AMD EPYC, Intel Xeon).", "HSE06 levels in VASP, 4 runs (99 to 102 atoms): 327 to 402 s each on 16 vCPUs (AMD EPYC, Intel Xeon).", "r²SCAN optical spectrum in VASP, 4 runs (99 to 102 atoms): 929 to 1,216 s each on 16 vCPUs (AMD EPYC)."]}